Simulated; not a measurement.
{"formula": "Ca2YHfP4", "space_group": "P2/m", "property": "electric field gradients and quadrupole couplings", "method": {"name": "r²SCAN", "program": "dft", "known_error": "In our tests on 74 crystals, 83 quadrupole couplings of various elements lay typically 10% from the measured ones, and within 25% four times in five, though small ones can be far off."}, "notes": ["The gradients are for atoms at rest. Vzz is the tensor's principal value of largest size. A coupling is the size of eQVzz/h, for the isotope's tabulated quadrupole moment Q (Stone, IAEA, INDC(NDS)-0833, 2021). A site's number counts its element's sites in the structure's order.", "Spin–orbit coupling is left out, which can move the gradients at and beside Hf. In our tests it moved some heavy elements' by next to nothing, and Bi's in Bi₂Se₃ by over half."], "caution": "Some of these results are doubtful; see the notes after them.", "structure": {"cell": {"a": 6.844, "b": 3.934, "c": 7.019, "beta": 108.75}, "sites": [["Ca", "1a", 0, 0, 0], ["Ca", "1e", 0.5, 0.5, 0], ["Y", "1f", 0, 0.5, 0.5], ["Hf", "1g", 0.5, 0, 0.5], ["P", "2m", 0.2582, 0, 0.7304], ["P", "2n", 0.2715, 0.5, 0.2761]], "relaxed_in": "r²SCAN", "starting_structure": "a calculated one from the Alexandria database"}, "values": {"sites": {"Ca1": {"Vzz_1e21_V_per_m2": -0.26, "asymmetry": 0.25, "Vzz_axis": "at 58° to its shortest bond (to P)", "isotope": "43Ca", "quadrupole_coupling_size_MHz": 0.261, "highest_NQR_line_MHz": 0.056}, "Ca2": {"Vzz_1e21_V_per_m2": -0.33, "asymmetry": 0.48, "Vzz_axis": "at 46° to its shortest bond (to P)", "isotope": "43Ca", "quadrupole_coupling_size_MHz": 0.322, "highest_NQR_line_MHz": 0.067}, "Y": {"Vzz_1e21_V_per_m2": 0.74, "asymmetry": 0.51}, "Hf": {"Vzz_1e21_V_per_m2": -4.57, "asymmetry": 0.21, "isotope": "177Hf", "quadrupole_coupling_size_MHz": 372, "highest_NQR_line_MHz": 79.5}, "P1": {"Vzz_1e21_V_per_m2": 0.81, "asymmetry": 0.46}, "P2": {"Vzz_1e21_V_per_m2": -1.04, "asymmetry": 0.56}}}, "ground_state": {"method": "r²SCAN", "program": "dft", "energy_above_hull_meV_per_atom": 85, "magnetic_order": "none"}, "notes_on_the_results": {"notes": ["At Y, Hf, P1 and P2, a coarser mesh of k-points may change the gradient by up to a quarter, or by 0.04 × 10²¹ V/m² where it is small."]}, "run_times": {"this_property": ["r²SCAN single point with electric field gradients, 2 runs (8 atoms): 17 s (2,200 k-points) and 17 s (1,008 k-points) on 16 vCPUs."]}}